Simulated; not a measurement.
{"formula": "Ca3Ga2Si2", "space_group": "Immm", "property": "relaxed structure and formation energy", "method": {"name": "r²SCAN", "program": "dft", "known_error": "On alloys and other crystals with few anions or none in our tests, it missed measured formation enthalpies by 0.05 eV per atom and volumes by 1.5% on average. Its competing phases and elements may have used any of our builds. Put on one zero, their energies agreed within 0.13 meV per atom in nine of ten, but about one magnetic run in fifty ended in another state."}, "notes": ["A learned potential took the relaxation's first steps, and DFT finished it. No distortion of lower symmetry was looked for, except any that an order of spins or orbitals brings, so the crystal may be unstable against one.", "The hull is built from a list of measured and predicted phases of these elements, in the same method. Most of those were relaxed by a learned potential and then loosely by DFT, which in a few left the potential's cell as it was.", "The states at the Fermi level are averaged over about 0.1 eV.", "A label such as Ca1 counts that element's sites, in the structure's order.", "The formation energy is relative to fcc Ca, α-Ga and diamond Si.", "Our list of phases has no other structure of this formula, so none was compared."], "structure": {"cell": {"a": 4.037, "b": 4.496, "c": 18.151}, "sites": [["Ca", "2a", 0, 0, 0], ["Ca", "4j", 0.5, 0, 0.1845], ["Ga", "4i", 0, 0, 0.4335], ["Si", "4j", 0.5, 0, 0.3578]], "relaxed_in": "r²SCAN", "before_relaxation": {"source": "a calculated one, made by putting other elements into a structure from the Materials Project or the Crystallography Open Database and relaxing it with the learned potential PET-OMat", "space_group": "Immm", "cell": {"a": 4.075, "b": 4.514, "c": 18.162}, "sites": [["Ca", "2a", 0, 0, 0], ["Ca", "4j", 0.5, 0, 0.1851], ["Ga", "4i", 0, 0, 0.433], ["Si", "4j", 0.5, 0, 0.3566]]}}, "values": {"formation_energy_eV_per_atom": -0.607, "energy_above_hull_meV_per_atom": 0, "cohesive_energy_eV_per_atom": 3.64, "band_gap_eV": 0.0, "states_at_fermi_level_per_eV_per_atom": 0.24, "unenhanced_sommerfeld_coefficient_mJ_per_K2_per_mol_of_atoms": 0.56, "density_g_per_cm3": 3.18, "volume_Å3_per_atom": 23.53, "magnetic_order": "none", "dimensions_of_bonding": 3, "is_polar": false, "nearest_neighbours_Å": {"Ga–Ga": 2.41, "Ga–Si": 2.44, "Ca–Ga": 3.11}, "neighbours": {"Ca1": "8 Ga at 3.25 Å, 4 Si at 3.42 Å and 4 Ca at 3.91 Å", "Ca2": "2 Ga at 3.11 Å, 5 Si (4 at 3.12 and 1 at 3.15 Å) and 6 Ca (4 at 3.84 and 2 at 3.91 Å)", "Ga": "1 Ga at 2.41 Å, 2 Si at 2.44 Å and 6 Ca (2 at 3.11 and 4 at 3.25 Å)", "Si": "2 Ga at 2.44 Å (112° apart) and 7 Ca (4 at 3.12, 1 at 3.15 and 2 at 3.42 Å)"}, "lowest_mixture_of_other_formulas": [{"formula": "CaSi", "space_group": "Cmcm", "share_of_atoms": 0.571, "formation_energy_eV_per_atom": -0.609, "structure_is_from": "the Materials Project"}, {"formula": "CaGa2", "space_group": "P6_3/mmc", "share_of_atoms": 0.429, "formation_energy_eV_per_atom": -0.601, "structure_is_from": "the Materials Project"}], "energy_above_that_mixture_meV_per_atom": -2}, "notes_on_the_results": {"notes": ["The relaxed crystal is itself among the listed phases, one built by analogy.", "No moments survive from a start with parallel spins.", "Its electrons could fill whole bands, but these overlap the next by at least 1.68 eV."]}, "run_times": {"relaxation_and_ground_state": ["The learned potential PET-MAD, first guess at the structure, which DFT may not use (7 atoms): 15 s on 4 vCPUs (Intel Xeon).", "r²SCAN single point, 4 runs (7 atoms): from 6 s (200 k-points, light settings) to 23 s (512 k-points) on 4 vCPUs, summing to 46 s.", "r²SCAN relaxation (7 atoms, 243 k-points, 5 steps): 10 s on 16 vCPUs (Intel Xeon).", "r²SCAN single point with band energies (7 atoms, 320 k-points, bands at 239 k-points): 16 s on 4 vCPUs (AMD EPYC 9R45).", "Together these used 7.8 vCPU-minutes."]}}